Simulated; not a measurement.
{"formula": "Mn5Pt6Al", "space_group": "Cmmm", "property": "orbital make-up of the electronic states", "method": {"name": "r²SCAN, with Löwdin's projections of the states", "program": "our DFT code", "known_error": "In our tests on 61 crystals, our DFT code and VASP agreed within 0.05 eV on a centre and 1 point on a share nine times in ten, but another choice of orbitals often changes a share by 10 to 60% of itself, and typically moves a centre by 0.1 eV, or by 0.3 for an early metal's d and 0.7 for a metal's p."}, "notes": ["Our DFT code projects the states on free atoms' orbitals, made orthogonal by Löwdin's method, and our own script averages over energy, so counts and shares are approximate.", "A shell's centre is the mean energy of the middle 80% of its filled states, over all its element's atoms, and its marks are the means around their 10% and 90% points. Its count includes its share of the bonds, so a formally empty shell has one too.", "Energies are from the Fermi level, and states are counted down to −12 eV, or −17 for Al 3p. A shell may have gaps between its marks, so its centre is a mean and needn't be a level. Weight in a distant band can pull a mark far out, and the centre too.", "Densities of states are of both spins, and are converged to about 5%, except beside narrow peaks and in dips. Those at the Fermi level are averaged over about 0.1 eV, so beside a steep edge they take in its tail.", "The rest of the states lies in shells that aren't named, such as most elements' outer s, or in no orbital, as between the atoms. Most metals' empty p shells aren't projected on, so their neighbours' counts and shares take in part of that weight.", "These states are calculated without spin–orbit coupling, which would split Pt 5d.", "The remaining notes are on the crystal's structure and ground state.", "r²SCAN can give a metal moments that are too large, or that the real one lacks, and can choose the wrong order.", "r²SCAN's large moments on Mn made several metals' volumes over 5% too large in our tests."], "caution": "The crystal's structure or ground state is in some doubt; see the notes after the results.", "structure": {"cell": {"a": 4.058, "b": 12.179, "c": 7.145}, "sites": [["Mn", "2a", 0, 0, 0], ["Mn", "4i", 0, 0.3337, 0], ["Mn", "4j", 0, 0.3309, 0.5], ["Pt", "4l", 0, 0.5, 0.2597], ["Pt", "8n", 0, 0.1652, 0.2535], ["Al", "2d", 0, 0, 0.5]], "relaxed_in": "r²SCAN", "starting_structure": "a calculated one from the Alexandria database"}, "values": {"filled_shells": {"Mn 3d": {"electrons_per_atom": 5.5, "centre_eV": -3.11, "lower_mark_eV": -5.3, "upper_mark_eV": -1.3}, "Pt 5d": {"electrons_per_atom": 9.1, "centre_eV": -3.77, "lower_mark_eV": -5.8, "upper_mark_eV": -1.6}, "Al 3p": {"electrons_per_atom": 2.4, "centre_eV": -4.6, "lower_mark_eV": -7.5, "upper_mark_eV": -0.9}}, "states_at_the_fermi_level_per_eV_per_atom": 0.26, "mean_states_per_eV_per_atom_in_ranges_from_the_fermi_level": {"−1.5 to 0 eV": 0.59, "−0.3 to 0 eV": 0.28, "0 to 0.3 eV": 0.23, "0 to 1.5 eV": 0.45}, "shares_at_the_fermi_level_percent": {"Mn 3d": 29, "Pt 5d": 29, "Al 3p": 7, "the rest": 35}, "states_at_the_fermi_level_per_eV_per_atom_of_its_element": {"Mn 3d": 0.18, "Pt 5d": 0.15, "Al 3p": 0.22}}, "ground_state": {"method": "r²SCAN", "program": "our DFT code", "energy_above_hull_meV_per_atom": 20, "magnetic_order": "antiferromagnetic"}, "notes_on_the_results": {"notes": ["Within 1.5 eV of the Fermi level the density of states, per eV and atom and averaged over about 0.1 eV, is highest (1.28) at −1.40 eV. Within 1.5 eV of the Fermi level it is lowest (0.22) at +0.25 eV.", "The remaining notes are on the crystal's structure and ground state.", "In its magnetic order, a distortion strains the crystal by up to 0.5% and shifts atoms by up to 0.02 Å, which is averaged out in the structure that is given."]}, "run_times": {"this_property": ["Our DFT code, r²SCAN single point with density of states (24 atoms, 150 k-points, 891-point k-mesh for the density of states, spin-polarised): 12 min on 16 vCPUs (Intel Xeon)."]}}